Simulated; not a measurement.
{"formula": "La2MgS4", "space_group": "I-42d", "property": "Bader charges", "method": {"name": "r²SCAN, with Bader's analysis of the density", "program": "our DFT code", "known_error": "In our tests on over 100 crystals, our DFT code's and VASP's mean charges of an element differed by 0.01 e in the median, and by about 0.3 e at most, in perchlorates, where our DFT code's match a calculation with all the electrons."}, "notes": ["A Bader charge is not an oxidation state: in a salt it's usually smaller, and in an alloy it also counts how the atoms share the space.", "Our own script averages the atoms' charges, and gives any maximum of the density on a bond between two like atoms of a non-metal or metalloid to those atoms.", "The remaining notes are on the crystal's structure and ground state.", "The gap in r²SCAN is typically 20 to 30% too narrow, by our tests."], "caution": "The crystal's structure or ground state is in some doubt; see the notes after the results.", "structure": {"cell": {"a": 8.473, "c": 9.023}, "sites": [["La", "8d", 0.3637, 0.25, 0.125], ["Mg", "4a", 0, 0, 0], ["S", "16e", 0.0673, 0.2044, 0.3103]], "relaxed_in": "r²SCAN", "starting_structure": "a calculated one from the Alexandria database"}, "values": {"mean_charges_e": {"La": 1.91, "Mg": 1.71, "S": -1.38}, "mean_basin_volumes_Å3": {"La": 20.3, "Mg": 6.7, "S": 28.6}}, "ground_state": {"method": "r²SCAN", "program": "our DFT code", "energy_above_hull_meV_per_atom": 99, "magnetic_order": "none"}, "notes_on_the_results": {"notes": ["The remaining notes are on the crystal's structure and ground state.", "Another structure of this formula, one from the Materials Project in space group Pnma, lies 31 meV per atom below the crystal."]}, "run_times": {"this_property": ["Our DFT code, r²SCAN single point with Bader charges (14 atoms, 5×5×5 k-mesh): 15 s on 4 vCPUs (AMD EPYC)."]}}